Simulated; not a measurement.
{"formula": "Ag3Cu3P2S8", "space_group": "P1", "property": "point defect", "of": {"defect": "interstitial Ag"}, "method": {"name": "HSE06 supercell at one k-point, with the atoms held where r²SCAN left them after a search in PBEsol, and corrected for its size", "program": "VASP 6.6.1, with our DFT code for the band gap and the permittivities, and pydefect 0.10.1 for the correction", "known_error": "This sort of defect wasn't checked systematically, but donors' levels deeper than 0.1 eV were 0.3 eV from measured ones on average, and anion vacancies' 0.5 eV."}, "notes": ["Charges from +3 to −1 were calculated, in a supercell of 64 atoms whose images lie 11.8 Å apart. There, at one mean-value k-point, away from Γ, VASP relaxed ten defect structures with PBEsol, and then, with r²SCAN, the best at each charge that the defect held. A relaxation stops, often at its first step in the second functional, once it is predicted to gain under 4 meV more in the first or 8 meV in the second, and that gain is counted. One that runs out of steps may have up to 50 meV left. The size correction (after Kumagai and Oba) uses a static permittivity of 9.3 to 9.9 by axis.", "Where Ag has a partly filled d or f shell, its levels are less sure, since its structures and spins come from semilocal functionals, and a hybrid too can misplace such a shell.", "Only its likeliest places were calculated, so a lower one may have been missed. Only the nearest neighbours are listed, so longer bonds may be left out.", "The remaining notes are on the crystal's structure and ground state.", "r²SCAN puts Cu's and Ag's filled d levels too high, so such a compound's gap is typically 0.6 to 1.1 eV too narrow, and can close."], "values": {"host_band_gap_eV": 2.33, "stable_charges": [1, -1], "transition_levels": [{"charges": "+1/-1", "above_valence_band_eV": 1.98, "below_conduction_band_eV": 0.35}]}, "structure": {"cell": {"a": 6.261, "b": 6.365, "c": 7.705, "alpha": 89.59, "beta": 89.63, "gamma": 89.48}, "sites": [["Ag", "1a", 0, 0, 0], ["Ag", "1a", 0.0079, 0.474, 0.7398], ["Ag", "1a", 0.4834, 0.2983, 0.4914], ["Cu", "1a", 0.0023, 0.4863, 0.2464], ["Cu", "1a", 0.4877, 0.8577, 0.7512], ["Cu", "1a", 0.494, 0.8416, 0.2468], ["P", "1a", 0.4944, 0.3482, 0.0019], ["P", "1a", 0.9805, 0.974, 0.4919], ["S", "1a", 0.313, 0.9351, 0.4967], ["S", "1a", 0.3624, 0.5026, 0.2161], ["S", "1a", 0.4001, 0.0326, 1.0012], ["S", "1a", 0.4005, 0.5022, 0.7772], ["S", "1a", 0.821, 0.363, 0.0141], ["S", "1a", 0.8521, 0.8471, 0.7159], ["S", "1a", 0.859, 0.8161, 0.278], ["S", "1a", 0.8894, 0.2846, 0.4752]], "relaxed_in": "r²SCAN", "starting_structure": "a calculated one from the Materials Project"}, "ground_state": {"method": "r²SCAN", "program": "our DFT code", "energy_above_hull_meV_per_atom": 6, "magnetic_order": "none"}, "notes_on_the_results": {"notes": ["VASP then ran HSE06 on three of the defect's structures and on the perfect cell, with the atoms held. Those are the states that were stable in r²SCAN or might become so, with any other spin that lay lowest in PBEsol but that neither of the two could hold, and the hybrid hasn't tested any other charge. The valence-band top is the perfect cell's highest level, moved by r²SCAN's step from its k-point to the true top, and the gap of 2.3 eV is HSE06's by our DFT code.", "As the Fermi level rises through the gap, the defect's charge goes from +1 to −1. (+1/−1) lies 1.98 eV above the valence-band top and 0.35 eV below the conduction-band bottom. It takes more than one electron at once (negative U), and there the charge 0 lies 0.15 eV higher.", "Counting from the valence-band top, the study from r²SCAN's energies, in the same gap, has (+1/−1) at 1.89 eV.", "At a charge of +1, it has 6 S at 2.59 to 3.07 Å, 2 Cu at 2.69 to 2.77 Å and 2 Ag at 2.73 to 2.99 Å, and one Ag atom has moved 0.8 Å away from it. At a charge of −1, it has 4 S at 2.55 to 2.98 Å, 1 P at 2.73 Å, 3 Ag at 2.78 to 3.03 Å and 1 Cu at 2.80 Å, and one S atom has moved 0.8 Å off its site."]}, "run_times": {"this_property": ["Our DFT code, r²SCAN single point (16 atoms, 36 k-points): 21 s on 4 vCPUs (AMD EPYC).", "Our DFT code, HSE06 single point with band energies (16 atoms, 54 k-points, bands at 4 k-points): 3.0 min on 32 vCPUs (AMD EPYC).", "Our DFT code, r²SCAN single point with band energies (16 atoms, 64 k-points, bands at 4 k-points): 13 s on 16 vCPUs (AMD EPYC).", "Our DFT code, r²SCAN DFPT Γ-point phonons, permittivity and Born charges with their ground state (16 atoms, 54 k-points, further k-points of its own for the field's response): 3.4 min on 16 vCPUs (AMD EPYC).", "pydefect, finite-size charge corrections, 12 runs: 2 to 3 s each on 4 vCPUs, summing to 25 s.", "Its runs, timed or not, include those on the perfect crystal, and the semilocal search for the defect's structures."]}}